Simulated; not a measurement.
{"formula": "Ta2Ir2InSb", "space_group": "I-42d", "property": "electronic permittivity and Born charges", "method": {"name": "HSE06 perturbation theory, with the ions held, on the structure from r²SCAN", "program": "dft", "known_error": "In our tests of HSE06 on 19 crystals without moments, the electronic permittivity was typically 2% from the measured one, and at worst 35% too low."}, "notes": ["The indices and the reflectance, at normal incidence, hold well below the gap and above the vibrations, and the polarisability is by Clausius and Mossotti's relation. A single permittivity is a mean over directions, and the single index and the reflectance follow from the mean electronic permittivity. The principal indices are listed lowest first, and the birefringence is their spread.", "Tensors have x along a and y in the plane of a and b, and a Born tensor is that of the atom at its site's listed position, with a row for each direction of the field.", "The structure's stability wasn't tested in HSE06.", "The values leave out spin–orbit coupling.", "The remaining notes are on the crystal's structure and ground state.", "In an intermetallic compound, boride, carbide or silicide of a transition metal, the gap in r²SCAN can be too wide as well as too narrow."], "caution": "Some of these results are doubtful; see the notes after them.", "structure": {"cell": {"a": 6.189, "c": 12.402}, "sites": [["Ta", "8c", 0, 0, 0.2462], ["Ir", "8d", 0.2588, 0.25, 0.125], ["In", "4a", 0, 0, 0], ["Sb", "4b", 0, 0, 0.5]], "relaxed_in": "r²SCAN", "starting_structure": "a calculated one from the Open Quantum Materials Database"}, "values": {"electronic_permittivity": 15.8, "refractive_index": 3.97, "principal_refractive_indices": [3.967, 3.975, 3.975], "birefringence": 0.007, "reflectance_below_the_gap": 0.357, "electronic_polarisability_Å3_per_formula_unit": 23.6, "electronic_permittivity_tensor": [[15.8, 0, 0], [0, 15.8, 0], [0, 0, 15.7]], "born_charges_e": [{"site": "Ta", "mean": 4.33, "tensor": [[4.52, 0.29, 0], [0.39, 4.18, 0], [0, 0, 4.28]]}, {"site": "Ir", "mean": -6.19, "tensor": [[-6.21, 0, 0], [0, -6.2, -0.02], [0, -0.3, -6.16]]}, {"site": "In", "mean": 1.45, "tensor": [[1.47, 0.07, 0], [-0.07, 1.47, 0], [0, 0, 1.4]]}, {"site": "Sb", "mean": 2.28, "tensor": [[2.24, -0.13, 0], [0.13, 2.24, 0], [0, 0, 2.37]]}]}, "ground_state": {"method": "r²SCAN", "program": "dft", "energy_above_hull_meV_per_atom": 0, "magnetic_order": "none"}, "notes_on_the_results": {"notes": ["Those differ slightly, which adds to the error of any difference between the runs, and can by itself fail a check.", "The field's first k-mesh was too coarse, so HSE06's response is from a finer one.", "Where the gap without exact exchange is narrow or closed, as it is here, HSE06's electronic permittivity can be far off."]}, "run_times": {"this_property": ["HSE06 single point (12 atoms, 32 k-points): 24 s on 16 vCPUs (Intel Xeon).", "HSE06 DFPT permittivity and Born charges with their ground state (12 atoms, 32 k-points): 13 min on 16 vCPUs (Intel Xeon).", "r²SCAN DFPT permittivity and Born charges with their ground state (12 atoms, 32 k-points): 6.3 min on 4 vCPUs (Intel Xeon).", "r²SCAN DFPT permittivity and Born charges with their ground state (12 atoms, 5×5×5 k-mesh, further k-points of its own for the field's response): 64 s on 16 vCPUs (AMD EPYC).", "HSE06 DFPT permittivity and Born charges with their ground state (12 atoms, 147 k-points, further k-points of its own for the field's response): 4.7 min on 32 vCPUs (Intel Xeon).", "Together these used 6.7 vCPU-hours."]}}